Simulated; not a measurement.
{"formula": "YNiRhGa2", "space_group": "I-4m2", "property": "orbital make-up of the electronic states", "method": {"name": "r²SCAN, with Löwdin's projections of the states", "program": "our DFT code", "known_error": "In our tests on 61 crystals, our DFT code and VASP agreed within 0.05 eV on a centre and 1 point on a share nine times in ten, but another choice of orbitals often changes a share by 10 to 60% of itself, and typically moves a centre by 0.1 eV, or by 0.3 for an early metal's d and 0.7 for a metal's p."}, "notes": ["Our DFT code projects the states on free atoms' orbitals, made orthogonal by Löwdin's method, and our own script averages over energy, so counts and shares are approximate.", "A shell's centre is the mean energy of the middle 80% of its filled states, over all its element's atoms, and its marks are the means around their 10% and 90% points. Its count includes its share of the bonds, so a formally empty shell has one too.", "Energies are from the Fermi level, and states are counted down to −12 eV, or −17 for Y 4d, Ga 4s and Ga 4p. A shell may have gaps between its marks, so its centre is a mean and needn't be a level. Weight in a distant band can pull a mark far out, and the centre too.", "Densities of states are of both spins, and are converged to about 5%, except beside narrow peaks and in dips. Those at the Fermi level are averaged over about 0.1 eV, so beside a steep edge they take in its tail.", "The rest of the states lies in shells that aren't named, such as most elements' outer s, or in no orbital, as between the atoms. Most metals' empty p shells aren't projected on, so their neighbours' counts and shares take in part of that weight.", "The d shell of Y is wide enough to take in part of the neighbours' states, so its weight in the filled states and at the Fermi level can be too high."], "caution": "The crystal's structure or ground state is in some doubt; see the notes after the results.", "structure": {"cell": {"a": 4.044, "c": 10.298}, "sites": [["Y", "2a", 0, 0, 0], ["Ni", "2c", 0, 0.5, 0.25], ["Rh", "2d", 0, 0.5, 0.75], ["Ga", "4e", 0, 0, 0.3768]], "relaxed_in": "r²SCAN", "starting_structure": "a calculated one from the Alexandria database"}, "values": {"filled_shells": {"Y 4d": {"electrons_per_atom": 1.9, "centre_eV": -2.57, "lower_mark_eV": -7.0, "upper_mark_eV": -0.3}, "Ni 3d": {"electrons_per_atom": 8.8, "centre_eV": -1.93, "lower_mark_eV": -3.2, "upper_mark_eV": -1.2}, "Rh 4d": {"electrons_per_atom": 8.4, "centre_eV": -2.74, "lower_mark_eV": -4.5, "upper_mark_eV": -1.2}, "Ga 4s": {"electrons_per_atom": 1.1, "centre_eV": -7.11, "lower_mark_eV": -8.8, "upper_mark_eV": -3.0}, "Ga 4p": {"electrons_per_atom": 2.4, "centre_eV": -2.98, "lower_mark_eV": -6.1, "upper_mark_eV": -0.7}}, "states_at_the_fermi_level_per_eV_per_atom": 0.46, "mean_states_per_eV_per_atom_in_ranges_from_the_fermi_level": {"−1.5 to 0 eV": 0.72, "−0.3 to 0 eV": 0.47, "0 to 0.3 eV": 0.46, "0 to 1.5 eV": 0.55}, "shares_at_the_fermi_level_percent": {"Y 4d": 35, "Ga 4p": 26, "Rh 4d": 16, "Ni 3d": 14, "Ga 4s": 3, "the rest": 7}, "states_at_the_fermi_level_per_eV_per_atom_of_its_element": {"Y 4d": 0.8, "Ni 3d": 0.33, "Rh 4d": 0.36, "Ga 4s": 0.032, "Ga 4p": 0.29}}, "ground_state": {"method": "r²SCAN", "program": "our DFT code", "energy_above_hull_meV_per_atom": 39, "magnetic_order": "none"}, "notes_on_the_results": {"notes": ["Within 1.5 eV of the Fermi level the density of states, per eV and atom and averaged over about 0.1 eV, is highest (1.93) at the lower end of that range. Within 1.5 eV of the Fermi level it is lowest (0.37) at the upper end of that range.", "The remaining notes are on the crystal's structure and ground state.", "Another structure of this formula, one built by analogy with a form of LaNiRhGa₂, in space group P4/nmm, lies 36 meV per atom below the crystal."]}, "run_times": {"this_property": ["Our DFT code, r²SCAN single point with density of states (5 atoms, 10×10×10 k-mesh, 18×18×18 k-mesh for the density of states): 77 s on 4 vCPUs (Intel Xeon)."]}}